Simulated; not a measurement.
{"formula": "Y3CP", "space_group": "Cmcm", "property": "relaxed structure and formation energy", "method": {"name": "r²SCAN", "program": "dft", "known_error": "On compounds other than oxides and halides in our tests, it missed measured formation enthalpies by 0.06 eV per atom and volumes by 1.6% on average. Its competing phases and elements may have used any of our builds. Put on one zero, their energies agreed within 0.13 meV per atom in nine of ten, but about one magnetic run in fifty ended in another state."}, "notes": ["A learned potential took the relaxation's first steps, and DFT finished it. No distortion of lower symmetry was looked for, except any that an order of spins or orbitals brings, so the crystal may be unstable against one.", "In our tests the cohesive energies of 22 transition metals missed by 0.4 eV per atom on average, and a compound carries its elements' errors in proportion.", "The states at the Fermi level are averaged over about 0.1 eV.", "A label such as Y1 counts that element's sites, in the structure's order.", "Our list of phases has no other structure of this formula, so none was compared."], "values": {"formation_energy_eV_per_atom": -0.947, "energy_above_hull_meV_per_atom": 53, "cohesive_energy_eV_per_atom": 5.62, "band_gap_eV": 0.0, "states_at_fermi_level_per_eV_per_atom": 0.46, "unenhanced_sommerfeld_coefficient_mJ_per_K2_per_mol_of_atoms": 1.09, "density_g_per_cm3": 4.86, "volume_Å3_per_atom": 21.18, "magnetic_order": "antiferromagnetic", "kind_of_order_is_decided_in_this_method": true, "net_moment_μB_per_formula_unit": 0.0, "dimensions_of_bonding": 3, "is_polar": false, "nearest_neighbours_Å": {"Y–C": 2.48, "Y–P": 2.84}, "neighbours": {"Y1": "2 C at 2.48 Å (140° apart), 2 P at 2.84 Å and 8 Y (4 at 3.52 and 4 at 3.53 Å)", "Y2": "2 C at 2.51 Å (97° apart), 3 P (2 at 2.99 and 1 at 3.21 Å) and 8 Y at 3.32 to 3.64 Å", "C": "6 Y (2 at 2.48 and 4 at 2.51 Å)", "P": "8 Y (2 at 2.84, 4 at 2.99 and 2 at 3.21 Å)"}, "lowest_mixture_of_other_formulas": [{"formula": "Y2C", "space_group": "R-3m", "share_of_atoms": 0.6, "formation_energy_eV_per_atom": -0.418, "structure_is_from": "the Materials Project"}, {"formula": "YP", "space_group": "Fm-3m", "share_of_atoms": 0.4, "formation_energy_eV_per_atom": -1.872, "structure_is_from": "the Materials Project"}], "energy_above_that_mixture_meV_per_atom": 53}, "structure": {"cell": {"a": 3.773, "b": 12.061, "c": 9.31}, "sites": [["Y", "4c", 0, 0.07, 0.25], ["Y", "8f", 0, 0.3704, 0.0603], ["C", "4a", 0, 0, 0], ["P", "4c", 0, 0.7456, 0.25]], "relaxed_in": "r²SCAN", "before_relaxation": {"source": "a calculated one from the Open Quantum Materials Database", "space_group": "Cmcm", "cell": {"a": 3.775, "b": 11.99, "c": 9.336}, "sites": [["Y", "4c", 0, 0.0702, 0.25], ["Y", "8f", 0, 0.3695, 0.0592], ["C", "4a", 0, 0, 0], ["P", "4c", 0, 0.7464, 0.25]]}}, "notes_on_the_results": {"notes": ["The hull is built from a list of measured and predicted phases of these elements, in the same method. Most of those were relaxed by a learned potential and then loosely by DFT, which in a few left the potential's cell as it was. Unlike the crystal, the competing phases and elements weren't searched for opposed orders of spins that no one atom holds, which could lower some of them.", "Through its 2 C and 2 P, Y1 shares edges with 6 Y, and corners with 12 Y (Y–C/P–Y 83 to 180°). Through its 2 C and 3 P, Y2 shares edges with 9 Y, and corners with 13 Y (Y–C/P–Y 90 to 180°).", "The formation energy is relative to hcp Y (ferromagnetic in r²SCAN, unlike the real metal; the moments lower that metal by about 40 meV per Y atom), graphite and black P (measured enthalpies usually start from red P or else from white P, which lies higher).", "Each spin is spread over several atoms or lies between them. The spin density's absolute value adds up to 1.24 μB per formula unit, and the moments within atomic spheres, without their signs, to 0.28. The state that counts as parallel spins has a net moment of 0.90 μB per formula unit, though part of that state's own spin density is opposed, so that its absolute value adds up to 1.56. DFT often gives a metal weak moments that the real one lacks, so this one's may not be real."]}, "run_times": {"relaxation_and_ground_state": ["The learned potential PET-MAD, first guess at the structure, which DFT may not use (10 atoms): 10 s on 4 vCPUs (AMD EPYC).", "r²SCAN single point, 3 runs (10 atoms): from 11 s (288 k-points, light settings) to 21 s (432 k-points) on 4 vCPUs (AMD EPYC), summing to 46 s.", "r²SCAN single point, 23 runs (spin-polarised): from 11 s to 37 s (both of those: 10 atoms, 288 k-points, light settings) on 16 vCPUs (AMD EPYC), summing to 7.7 min.", "r²SCAN relaxation, 5 runs (10 atoms): from 10 s (192 k-points, 5 steps) to 28 s (432 k-points, spin-polarised, 2 steps) on 16 vCPUs (AMD EPYC), summing to 1.8 min.", "r²SCAN single point, 26 runs (spin-polarised): from 24 s (20 atoms, 40 k-points, light settings) to 8.1 min (20 atoms, 48 k-points, light settings) on 4 vCPUs (Intel Xeon), summing to 54 min.", "r²SCAN single point, 2 runs (20 atoms, 480 k-points, spin-polarised): 2.3 to 2.6 min each on 16 vCPUs (Intel Xeon).", "r²SCAN relaxation (20 atoms, 96 k-points, spin-polarised, 6 steps): 3.2 min on 4 vCPUs (Intel Xeon).", "r²SCAN relaxation (20 atoms, 216 k-points, spin-polarised, 2 steps): 2.0 min on 16 vCPUs (Intel Xeon).", "r²SCAN single point with band energies (20 atoms, 216 k-points, bands at 117 k-points, spin-polarised): 1.8 min on 16 vCPUs (Intel Xeon).", "Together these used 8.8 vCPU-hours."]}}